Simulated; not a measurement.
{"fragment": "CC(CF3)O", "formula": "C3OF3", "face": "Rh(211)", "about": "Part of a network of reactions for the thermal atomic layer deposition of Rh on itself. The slab was cut from the crystal at rev-vdW-DF2's lattice (a = 3.811 Å), and is 8.4 Å thick, with its lowest 50% of atoms held. It has (111) terraces three atoms wide, between (100) steps. In rev-vdW-DF2's tests of this slab with Cl, CO and an adatom, a finer k-mesh than the energies' moved an energy of adsorption by up to 0.02 eV (1.3%), a wider cell (where the site was the same) by 0.006 eV (0.4%), and more held layers by 0.03 eV (1.7%), where the percentages are of those energies' mean size. The clean slab has no moment in rev-vdW-DF2, but r²SCAN+rVV10 has a magnetic state that is 2 meV an atom lower, which isn't used.", "method": "Plane-wave PAW DFT. rev-vdW-DF2 made the structures and vibrations, from starts that learned potentials proposed, and r²SCAN+rVV10, optB88-vdW and RPBE are single points on those structures. optB88-vdW is close kin to rev-vdW-DF2, so their agreement shows little, and RPBE has no dispersion, so it binds large fragments too weakly. A star marks what is adsorbed. Each fragment is alone in its cell on a clean face, where a film that grows is crowded and rough. Energies are electronic, with no zero-point energy unless they say so. The slab is Rh72, with its lowest 36 atoms held, in a cell of 1.07 nm² by 25 Å, with a dipole correction. Its k-mesh is 2×2 shifted for structures and 3×3 for energies, which are extrapolated from a Gaussian smearing of 0.2 eV. Each energy had a search for lower electronic states. rev-vdW-DF2's also tested for a magnet, and the other methods have spin only where it found one. Free molecules and solids were relaxed in rev-vdW-DF2 too, in cells and meshes of their own, and each method has one cutoff for them and the slab. Atoms count as bonded within 1.22 times the sum of their covalent radii plus 0.1 Å, and hollows of different stacking aren't told apart. Wavenumbers are with the slab held still, so by the reduced mass the stretch of a bond to one of its atoms is too low, by up to about half where that atom is much the lighter.", "search": "The learned potential PET-MAD relaxed 112 starts, which were made by docking it at random sites. It then tried 96 changes to the lowest. Another learned potential relaxed 144 more starts. DFT relaxed 5 of the proposed structures.", "known_errors": ["Against 9 binding energies of H, O and small molecules on Ru, Rh and Ir, derived from measurements, the mean absolute error was 0.33 eV (29% of the mean size) in rev-vdW-DF2, 0.49 (43%) in r²SCAN+rVV10, 0.33 (29%) in optB88-vdW and 0.29 (25%) in RPBE. In rev-vdW-DF2, all of them were too strong. RPBE's error is mostly that of NH₃ and two alkanes, which it binds too weakly or not at all. In rev-vdW-DF2, 7 differences between them of over 0.2 eV (0.61 on average) were 25% off, and 100% had the right sign. So rev-vdW-DF2 missed our pass mark (0.2 eV and 25%, with differences under 50% off and 85% right in sign). Trends between faces are barely tested. No measured case had a halogen, a precursor or a large ligand, or was on Mo or a compound.", "A random 75 early fragments were searched again, about three times as hard and from another seed. In rev-vdW-DF2 that found a state over 0.1 eV lower (3% of a mean formation energy) in 6 of them, by at most 0.8 eV. The larger ones among them had had about 50 to 65 starts on PET-MAD, where later ones have 112."], "first_starts_that_became_something_else_on_PET-MAD": {"CC(CF)O* + 2 F*": 1}, "formation_energy_eV": {"reaction": "3 CH4(g) + H2O(g) + 3 HF(g) → CC(CF3)O* + 8.5 H2(g)", "rev-vdW-DF2": 4.5, "r²SCAN+rVV10": 4.63, "optB88-vdW": 4.44, "RPBE": 6.41, "range": "1.97 eV, 39% of their mean size (0.19 eV without RPBE)", "signs": "agree"}, "in_rev-vdW-DF2": {"bonded": "C to 3 Rh; C to 1 Rh; O to 2 Rh", "bonds_to_the_slab_Å": {"C1–Rh(s)": [1.99, 2.01, 2.01], "C2–Rh(s)": [2.19], "O3–Rh(s)": [2.08, 2.25]}, "own_bonds_Å": {"C1–C2": 1.46, "C2–O3": 1.34, "C2–C4": 1.53, "C4–F5": 1.35, "C4–F6": 1.35, "C4–F7": 1.36}, "bader_charge_e": -0.84, "bader_charges_e": {"C1": -0.33, "C2": 0.56, "O3": -0.96, "C4": 1.77, "F5": -0.63, "F6": -0.65, "F7": -0.61}, "work_function_eV": {"clean": 5.15, "with_it": 5.51}, "d_band_centre_of_the_bonded_atoms_when_clean_eV": -1.76, "largest_move_of_a_slab_atom_Å": 0.13, "wavenumbers_cm-1": "37 53 77 156 173 219 242 349 423 463 497 510 596 624 680 798 1062 1079 1100 1184 1238", "poses_and_their_eV_above_it_on_the_structures_mesh": [["C to 3 Rh; C to 1 Rh; O to 2 Rh", 0.0], ["C to 3 Rh; O to 1 Rh", 0.09], ["C to 4 Rh; O to 1 Rh", 0.1], ["C to 4 Rh; O to 1 Rh", 0.11]], "structure_Å": "C1 0.00 0.00 0.10; C2 -0.21 -0.94 1.20; O3 -1.44 -1.33 1.57; C4 0.80 -1.02 2.35; F5 0.65 -2.17 3.05; F6 2.08 -0.96 1.93; F7 0.60 0.01 3.21; Rh(s) 0.80 -1.07 -1.40; Rh(s) -1.34 0.64 -1.25; Rh(s) 1.12 1.49 -0.59; Rh(s) -0.59 -2.78 0.08; Rh(s) -2.85 -1.08 0.06"}, "run_times": ["a search for a fragment's poses with the learned potential PET-MAD (79 atoms): 1,078 s on 16 vCPUs (AMD EPYC).", "relaxations with a learned potential, and not DFT (79 atoms): 16 s on one shared H100.", "rev-vdW-DF2 relaxation of a slab, 6 runs (72 to 79 atoms): 34 to 155 s each on 16 vCPUs (AMD EPYC).", "rev-vdW-DF2 single point on a slab, with a search for lower electronic states, 4 runs (72 to 79 atoms): 25 to 544 s each on 16 vCPUs (AMD EPYC, Intel Xeon).", "r²SCAN+rVV10 single point on a slab, with a search for lower electronic states, 2 runs (72 to 79 atoms): 122 to 375 s each on 16 vCPUs (AMD EPYC, Intel Xeon).", "optB88-vdW single point on a slab, with a search for lower electronic states, 2 runs (72 to 79 atoms): 38 to 168 s each on 16 vCPUs (AMD EPYC, Intel Xeon).", "RPBE single point on a slab, with a search for lower electronic states, 2 runs (72 to 79 atoms): 29 to 44 s each on 16 vCPUs (AMD EPYC).", "rev-vdW-DF2 force constants of an adsorbate by finite differences in the DFT code, 2 runs (79 atoms): 387 to 672 s each on 16 vCPUs (AMD EPYC)."]}